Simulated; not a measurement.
{"formula": "Ho2Au2Sn", "space_group": "P4_2/mnm", "property": "orbital make-up of the electronic states", "method": {"name": "r²SCAN, with Löwdin's projections of the states", "program": "our DFT code", "known_error": "In our tests on 61 crystals, our DFT code and VASP agreed within 0.05 eV on a centre and 1 point on a share nine times in ten, but another choice of orbitals often changes a share by 10 to 60% of itself, and typically moves a centre by 0.1 eV, or by 0.3 for an early metal's d and 0.7 for a metal's p."}, "notes": ["Our DFT code projects the states on free atoms' orbitals, made orthogonal by Löwdin's method, and our own script averages over energy, so counts and shares are approximate.", "A shell's centre is the mean energy of the middle 80% of its filled states, over all its element's atoms, and its marks are the means around their 10% and 90% points. Its count includes its share of the bonds, so a formally empty shell has one too.", "Energies are from the Fermi level, and states are counted down to −12 eV, or −17 for Ho 5d, Sn 5s and Sn 5p. A shell may have gaps between its marks, so its centre is a mean and needn't be a level. Weight in a distant band can pull a mark far out, and the centre too.", "Densities of states are of both spins, and are converged to about 5%, except beside narrow peaks and in dips. Those at the Fermi level are averaged over about 0.1 eV, so beside a steep edge they take in its tail.", "The rest of the states lies in shells that aren't named, such as most elements' outer s, or in no orbital, as between the atoms. Most metals' empty p shells aren't projected on, so their neighbours' counts and shares take in part of that weight.", "The d shell of Ho is wide enough to take in part of the neighbours' states, so its weight in the filled states and at the Fermi level can be too high.", "These states are calculated without spin–orbit coupling, which would split Au 5d and Sn 5p.", "The remaining notes are on the crystal's structure and ground state.", "Ho is calculated as trivalent, with its 4f electrons held in the core, so their moment and levels are left out. Its PAW file is pslibrary's, regenerated with an added f projector that was set by agreement with VASP.", "The ground state's values with spin–orbit coupling are our DFT code's without it, plus the changes that VASP finds in r²SCAN, since our DFT code can't add it with our PAW files that hold 4f electrons in the core."], "caution": "The crystal's structure or ground state is in some doubt; see the notes after the results.", "structure": {"cell": {"a": 7.822, "c": 7.454}, "sites": [["Ho", "4f", 0.1591, 0.1591, 0], ["Ho", "4g", 0.3185, 0.6815, 0], ["Au", "8j", 0.3722, 0.3722, 0.2258], ["Sn", "4d", 0, 0.5, 0.25]], "relaxed_in": "r²SCAN", "starting_structure": "a calculated one from the Materials Project"}, "values": {"filled_shells": {"Ho 5d": {"electrons_per_atom": 2.2, "centre_eV": -2.93, "lower_mark_eV": -6.6, "upper_mark_eV": -0.4}, "Au 5d": {"electrons_per_atom": 9.5, "centre_eV": -5.39, "lower_mark_eV": -6.3, "upper_mark_eV": -4.3}, "Sn 5s": {"electrons_per_atom": 1.5, "centre_eV": -7.54, "lower_mark_eV": -9.1, "upper_mark_eV": -3.2}, "Sn 5p": {"electrons_per_atom": 3.0, "centre_eV": -2.79, "lower_mark_eV": -6.0, "upper_mark_eV": -0.7}}, "states_at_the_fermi_level_per_eV_per_atom": 0.3, "mean_states_per_eV_per_atom_in_ranges_from_the_fermi_level": {"−1.5 to 0 eV": 0.48, "−0.3 to 0 eV": 0.36, "0 to 0.3 eV": 0.39, "0 to 1.5 eV": 0.52}, "shares_at_the_fermi_level_percent": {"Ho 5d": 55, "Sn 5p": 16, "Au 5d": 5, "Sn 5s": 2, "the rest": 22}, "states_at_the_fermi_level_per_eV_per_atom_of_its_element": {"Ho 5d": 0.42, "Au 5d": 0.036, "Sn 5s": 0.027, "Sn 5p": 0.25}}, "ground_state": {"method": "r²SCAN", "program": "our DFT code", "energy_above_hull_meV_per_atom": 39, "magnetic_order_without_4f_moments": "none"}, "notes_on_the_results": {"notes": ["Within 1.5 eV of the Fermi level the density of states, per eV and atom and averaged over about 0.1 eV, is highest (0.88) at +1.30 eV. Within 1.5 eV of the Fermi level it is lowest (0.27) at −0.10 eV.", "The remaining notes are on the crystal's structure and ground state.", "Learned potentials relaxed some other structures of this formula and put them higher, and DFT didn't calculate them, so one may still be lower."]}, "run_times": {"this_property": ["Our DFT code, r²SCAN single point with density of states (20 atoms, 5×5×5 k-mesh, 9×9×9 k-mesh for the density of states): 60 s on 16 vCPUs (AMD EPYC)."]}}